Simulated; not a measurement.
{"formula": "Sr5Np5O19", "space_group": "P1", "property": "electric field gradients and quadrupole couplings", "method": {"name": "r²SCAN+U (U = 1 eV on Np)", "program": "dft", "known_error": "In our tests on 74 crystals, none a known magnet or with a U, 83 quadrupole couplings lay typically 10% from the measured ones, but small ones can be far off, and in four salts with nearly degenerate d orbitals Fe's Mössbauer splittings were mostly 1.6 to 3 times too large."}, "notes": ["The gradients are for atoms at rest. Vzz is the tensor's principal value of largest size. A coupling is the size of eQVzz/h, for the isotope's tabulated quadrupole moment Q (Stone, IAEA, INDC(NDS)-0833, 2021). A site's number counts its element's sites in the structure's order.", "Spin–orbit coupling is left out, which can move the gradients at and beside Np. In our tests it moved some heavy elements' by next to nothing, and Bi's in Bi₂Se₃ by over half.", "The gradients are those of the magnetic state, whose order, uneven filling of the orbitals or slight distortion can give a site a gradient or an asymmetry that the structure's symmetry forbids. Where it makes a site's atoms differ, the largest is given. An NQR line leaves out the hyperfine field of that order, which would split it.", "The remaining notes are on the crystal's structure and ground state.", "The ground state's moments on neptunium are the spins alone, without the orbital moments that spin–orbit coupling brings. The real moments on neptunium, and their order, may be quite different, or they may vanish.", "With spin–orbit coupling a gap in r²SCAN+U is usually too narrow, so it needn't be nearer the real one than the gap without.", "r²SCAN+U can choose the wrong magnetic order, or give one to a crystal that really has none."], "caution": "Some of these results are doubtful; see the notes after them.", "values": {"sites": {"Sr1": {"Vzz_1e21_V_per_m2": -2.16, "asymmetry": 0.64, "isotope": "87Sr", "quadrupole_coupling_size_MHz": 15.9, "highest_NQR_line_MHz": 2.56}, "Sr2": {"Vzz_1e21_V_per_m2": -3.46, "asymmetry": 0.75, "isotope": "87Sr", "quadrupole_coupling_size_MHz": 25.5, "highest_NQR_line_MHz": 4.05}, "Sr3": {"Vzz_1e21_V_per_m2": 2.43, "asymmetry": 0.98, "isotope": "87Sr", "quadrupole_coupling_size_MHz": 18.0, "highest_NQR_line_MHz": 2.74}, "Sr4": {"Vzz_1e21_V_per_m2": -4.03, "asymmetry": 0.26, "isotope": "87Sr", "quadrupole_coupling_size_MHz": 29.7, "highest_NQR_line_MHz": 4.92}, "Sr5": {"Vzz_1e21_V_per_m2": -3.49, "asymmetry": 0.56, "isotope": "87Sr", "quadrupole_coupling_size_MHz": 25.8, "highest_NQR_line_MHz": 4.19}, "Np1": {"Vzz_1e21_V_per_m2": null}, "Np2": {"Vzz_1e21_V_per_m2": null}, "Np3": {"Vzz_1e21_V_per_m2": null}, "Np4": {"Vzz_1e21_V_per_m2": null}, "Np5": {"Vzz_1e21_V_per_m2": null}, "O1": {"Vzz_1e21_V_per_m2": 3.66, "asymmetry": 0.34, "Vzz_axis": "towards a neighbouring Np", "isotope": "17O", "quadrupole_coupling_size_MHz": 2.26, "highest_NQR_line_MHz": 0.665}, "O2": {"Vzz_1e21_V_per_m2": -1.15, "asymmetry": 0.19, "Vzz_axis": "at 85° to its shortest bond (to Np)", "isotope": "17O", "quadrupole_coupling_size_MHz": 0.711, "highest_NQR_line_MHz": 0.212}, "O3": {"Vzz_1e21_V_per_m2": 2.38, "asymmetry": 0.7, "Vzz_axis": "at 21° to its shortest bond (to Np)", "isotope": "17O", "quadrupole_coupling_size_MHz": 1.47, "highest_NQR_line_MHz": 0.41}, "O4": {"Vzz_1e21_V_per_m2": 3.86, "asymmetry": 0.31, "Vzz_axis": "towards a neighbouring Np", "isotope": "17O", "quadrupole_coupling_size_MHz": 2.39, "highest_NQR_line_MHz": 0.705}, "O5": {"Vzz_1e21_V_per_m2": 4.02, "asymmetry": 0.81, "Vzz_axis": "at 16° to its shortest bond (to Np)", "isotope": "17O", "quadrupole_coupling_size_MHz": 2.49, "highest_NQR_line_MHz": 0.678}, "O6": {"Vzz_1e21_V_per_m2": 3.66, "asymmetry": 0.41, "Vzz_axis": "towards a neighbouring Np", "isotope": "17O", "quadrupole_coupling_size_MHz": 2.27, "highest_NQR_line_MHz": 0.659}, "O7": {"Vzz_1e21_V_per_m2": -2.36, "asymmetry": 0.93, "Vzz_axis": "at 82° to its shortest bond (to Np)", "isotope": "17O", "quadrupole_coupling_size_MHz": 1.46, "highest_NQR_line_MHz": 0.391}, "O8": {"Vzz_1e21_V_per_m2": 2.41, "asymmetry": 0.31, "Vzz_axis": "towards a neighbouring Np", "isotope": "17O", "quadrupole_coupling_size_MHz": 1.49, "highest_NQR_line_MHz": 0.44}, "O9": {"Vzz_1e21_V_per_m2": 2.42, "asymmetry": 0.19, "Vzz_axis": "towards a neighbouring Np", "isotope": "17O", "quadrupole_coupling_size_MHz": 1.49, "highest_NQR_line_MHz": 0.445}, "O10": {"Vzz_1e21_V_per_m2": -1.15, "asymmetry": 0.01, "Vzz_axis": "at 86° to its shortest bond (to Np)", "isotope": "17O", "quadrupole_coupling_size_MHz": 0.714, "highest_NQR_line_MHz": 0.214}, "O11": {"Vzz_1e21_V_per_m2": 3.38, "asymmetry": 0.1, "Vzz_axis": "towards a neighbouring Np", "isotope": "17O", "quadrupole_coupling_size_MHz": 2.1, "highest_NQR_line_MHz": 0.627}, "O12": {"Vzz_1e21_V_per_m2": 2.25, "asymmetry": 0.98, "isotope": "17O", "quadrupole_coupling_size_MHz": 1.39, "highest_NQR_line_MHz": 0.369}, "O13": {"Vzz_1e21_V_per_m2": 3.24, "asymmetry": 0.57, "Vzz_axis": "towards a neighbouring Np", "isotope": "17O", "quadrupole_coupling_size_MHz": 2.01, "highest_NQR_line_MHz": 0.57}, "O14": {"Vzz_1e21_V_per_m2": -2.6, "asymmetry": 0.86, "Vzz_axis": "at 86° to its shortest bond (to Np)", "isotope": "17O", "quadrupole_coupling_size_MHz": 1.61, "highest_NQR_line_MHz": 0.435}, "O15": {"Vzz_1e21_V_per_m2": 2.48, "asymmetry": 0.69, "Vzz_axis": "at 19° to its shortest bond (to Np)", "isotope": "17O", "quadrupole_coupling_size_MHz": 1.53, "highest_NQR_line_MHz": 0.427}, "O16": {"Vzz_1e21_V_per_m2": 2.28, "asymmetry": 0.32, "Vzz_axis": "towards a neighbouring Np", "isotope": "17O", "quadrupole_coupling_size_MHz": 1.41, "highest_NQR_line_MHz": 0.416}, "O17": {"Vzz_1e21_V_per_m2": 2.62, "asymmetry": 0.13, "Vzz_axis": "towards a neighbouring Np", "isotope": "17O", "quadrupole_coupling_size_MHz": 1.62, "highest_NQR_line_MHz": 0.485}, "O18": {"Vzz_1e21_V_per_m2": -2.7, "asymmetry": 0.81, "Vzz_axis": "at 86° to its shortest bond (to Np)", "isotope": "17O", "quadrupole_coupling_size_MHz": 1.67, "highest_NQR_line_MHz": 0.456}, "O19": {"Vzz_1e21_V_per_m2": 3.84, "asymmetry": 0.33, "Vzz_axis": "towards a neighbouring Np", "isotope": "17O", "quadrupole_coupling_size_MHz": 2.38, "highest_NQR_line_MHz": 0.699}}}, "structure": {"cell": {"a": 7.02, "b": 7.613, "c": 8.573, "alpha": 99.32, "beta": 98.08, "gamma": 107.83}, "sites": [["Sr", "1a", 0, 0, 0], ["Sr", "1a", 0.1728, 0.3894, 0.4111], ["Sr", "1a", 0.4002, 0.7972, 0.8195], ["Sr", "1a", 0.588, 0.1909, 0.2176], ["Sr", "1a", 0.7827, 0.5867, 0.6087], ["Np", "1a", 0.192, 0.8994, 0.4278], ["Np", "1a", 0.3918, 0.2949, 0.8122], ["Np", "1a", 0.5796, 0.692, 0.2121], ["Np", "1a", 0.7869, 0.091, 0.6108], ["Np", "1a", 0.9822, 0.4785, 0.0033], ["O", "1a", 0.0332, 0.6869, 0.8921], ["O", "1a", 0.0561, 0.2491, 0.8369], ["O", "1a", 0.1244, 0.1185, 0.5717], ["O", "1a", 0.1501, 0.7102, 0.5595], ["O", "1a", 0.1568, 0.6564, 0.2364], ["O", "1a", 0.2209, 0.0719, 0.2806], ["O", "1a", 0.3419, 0.547, 1.0025], ["O", "1a", 0.3622, 0.1079, 0.9496], ["O", "1a", 0.4262, 0.4849, 0.6799], ["O", "1a", 0.4577, 0.0549, 0.6414], ["O", "1a", 0.5106, 0.4948, 0.3386], ["O", "1a", 0.526, 0.9161, 0.3724], ["O", "1a", 0.661, 0.8864, 0.086], ["O", "1a", 0.7047, 0.5084, 0.0797], ["O", "1a", 0.7414, 0.3467, 0.7967], ["O", "1a", 0.749, 0.89, 0.7331], ["O", "1a", 0.8268, 0.2891, 0.4824], ["O", "1a", 0.8542, 0.8083, 0.3883], ["O", "1a", 0.9351, 0.2832, 0.1288]], "relaxed_in": "r²SCAN+U (U = 1 eV on Np)", "starting_structure": "a guess, made by putting other elements into another crystal's structure, and relaxing or resizing it with learned potentials"}, "ground_state": {"method": "r²SCAN+U", "program": "dft", "energy_above_hull_meV_per_atom": 23, "magnetic_order": "antiferromagnetic"}, "notes_on_the_results": {"notes": ["In 10²¹ V/m², Vzz comes out as +30.9 (asymmetry 0.97) at Np1, −29.5 (asymmetry 0.66) at Np2, −58.5 (asymmetry 0.80) at Np3, −28.1 (asymmetry 0.81) at Np4 and +31.7 (asymmetry 0.90) at Np5. That isn't given as a value, since the f shell may be partly filled, and this calculation can't be relied on for which of its orbitals are filled.", "By Löwdin's projections, O19's p orbital along the axis of Vzz holds 1.48 electrons, and the two across it 1.62 each on average; O4's p orbital along the axis of Vzz holds 1.48 electrons, and the two across it 1.62 each on average; O5's p orbital along the axis of Vzz holds 1.48 electrons, and the two across it 1.64 each on average. These counts move charge from anions to cations, so they compare only between sites with like neighbours, and to about 0.03 electron. In our tests an imbalance of under 0.2 electron followed the gradient poorly.", "Where the asymmetry is near 1, Vzz's sign and axis say little.", "The remaining notes are on the crystal's structure and ground state.", "Learned potentials relaxed some other structures of this formula and put them higher, and DFT didn't calculate them, so one may still be lower.", "The electrons with a U may settle in several states, and this is the lowest that a search found in this cell.", "The ground state's band edges weren't searched for again with spin–orbit coupling, so its gap with that may be too wide."]}, "run_times": {"this_property": ["r²SCAN+U single point with electric field gradients (58 atoms, 64 k-points, spin-polarised): 29 min on 16 vCPUs (Intel Xeon).", "r²SCAN+U single point (58 atoms, 64 k-points, spin-polarised): 39 min on 16 vCPUs (Intel Xeon).", "Together these used 18 vCPU-hours."]}}